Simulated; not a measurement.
{"formula": "Cu2CdGeTe2Se2", "space_group": "Fmm2", "property": "optical response and colour of a metal", "method": {"name": "r²SCAN+rVV10", "program": "dft", "known_error": "In our tests on 21 metals, its reflectance near 633 nm missed the measured one by 4 percentage points in the median, but by 19 to 28 in copper, TiN and AuAl₂, and in an earlier test by 38 in VN."}, "notes": ["The spectrum is that of independent particles, without local fields or spin–orbit coupling. The free electrons' damping isn't calculated, but taken as 0.1 eV. The transitions between bands are smeared by 0.1 eV, and their lifetimes, which would smooth peaks and dips, are left out.", "A reflectance is a flat surface's at normal incidence, and the colour is that of its mirror reflection in daylight. They and ε are means over polarisations. The film is free-standing and has that mean ε, and the sunlight is AM1.5G. The sphere is far smaller than the wavelength, and a value for a range is a mean over photon energy. The dip is the lowest clear local minimum from 390 to 750 nm, and its place is only rough.", "r²SCAN+rVV10 puts the filled d bands of Cu too high, so any transitions from them begin too low, in a true metal by some tenths of an eV.", "The remaining notes are on the crystal's structure and ground state.", "r²SCAN+rVV10 puts Cu's and Ag's filled d levels too high, so such a compound's gap is typically 0.6 to 1.1 eV too narrow, and can close."], "caution": "Some of these results are doubtful; see the notes after them.", "structure": {"cell": {"a": 8.407, "b": 8.452, "c": 11.439}, "sites": [["Cu", "8b", 0.25, 0.25, 0], ["Cd", "4a", 0, 0, 0.2255], ["Ge", "4a", 0, 0, 0.732], ["Te", "8c", 0, 0.2381, 0.8752], ["Se", "8d", 0.2285, 0, 0.6016]], "relaxed_in": "r²SCAN+rVV10", "starting_structure": "a calculated one from the Open Quantum Materials Database"}, "values": {"unscreened_plasma_energy_of_free_electrons_eV": null, "polarisation_of_plasmon_and_onset": "none, as they are those of the mean ε", "lowest_plasmon_eV": null, "interband_onset_eV": null, "reflectance_percent": {"450 nm": 33, "550 nm": 28, "633 nm": 26, "650 nm": 27}, "permittivity_at_633_nm": {"ε1": 7.0, "ε2": 4.8}, "dip_in_reflectance": {"wavelength_nm": 620, "reflectance_percent": 26}, "interband_ε2": {"0.5 eV": 3.1, "0.75 eV": 3.7, "1 eV": 5.2, "1.25 eV": 6.7, "1.5 eV": 9.5, "2 eV": 4.5, "3 eV": 6.9, "5 eV": 9.3}, "colour_CIELAB": {"L*": 60, "a*": -1, "b*": -6, "C*": 6}, "sunlight_absorbed_by_an_opaque_piece_percent": 67, "daylight_through_a_10_nm_film_percent": 57, "width_of_hyperbolic_range_eV": 0.0, "absorption_of_a_small_sphere_in_water_um2_per_um3": {"400 to 700 nm": 8.1, "700 to 1350 nm": 4.1}, "mean_interband_ε2_from_800_to_2500_nm": 5.7}, "ground_state": {"method": "r²SCAN+rVV10", "program": "dft", "energy_above_hull_meV_per_atom": 30, "magnetic_order": "none"}, "notes_on_the_results": {"notes": ["In this method it is a semimetal, whose few free carriers depend on how the Fermi level is smeared. Their plasma energy comes out under 0.1 eV, which is too rough to count as a value, and the plasmon gets none either.", "Up to 8 eV, the mean ε₂ of the transitions between bands has local peaks of 9.4 at 1.5 eV and 11 at 3.9 eV. It is already over 1 at 0.3 eV, the lowest energy that is looked at, so no onset is given.", "At 633 nm, depending on the polarisation, it reflects 24% along a, 28% along b and 27% along c, a contrast of 4 points.", "Between 0.5 and 5 eV, a small sphere of it in water absorbs with its most prominent peak at 1.80 eV, where its cross-section for each volume is 8.5 μm² per μm³ and ε is 5.8 + 7.8i for the polarisation that absorbs most. By 5 eV that cross-section has risen further, to 39. The sphere's plasmon needs ε₁ near −3.5 and a small ε₂.", "From 5.46 eV to 6.40 eV, ε₁ is negative for one polarisation and positive for another. But to count as hyperbolic it has to be larger in size than ε₂ in both, and no such range is 0.05 eV wide. Within that stretch it comes nearest at 6.16 eV, where ε is −0.73 + 7.4i along a, 0.89 + 7.0i along b and 1.3 + 8.8i along c."]}, "run_times": {"this_property": ["r²SCAN+rVV10 single point with independent-particle optics (8 atoms, 288 k-points, 57 empty bands): 32 min on 4 vCPUs (AMD EPYC)."]}}